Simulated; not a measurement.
{"formula": "CuCrS2", "space_group": "R3m", "property": "surface energy and band edges", "of": {"face": "(1 1 -2 3)", "terminations": ["Cu, with S at 0.60 Å beneath it as cut", "S, with Cr at 0.40 Å beneath it as cut"]}, "method": {"name": "r²SCAN on a slab", "program": "dft"}, "notes": ["The cut breaks 10.3 Cr–S (2.38 to 2.50 Å) and 7.8 Cu–S (2.37 Å) bonds per nm², besides 2.6 Cu–Cr (2.69 Å) contacts, for the two new faces together.", "The slab's two sides differ, so its energy and stress are their means, and any pair of numbers is in the order of the terminations.", "The slab is bare and stoichiometric. A learned potential (PET-OMat) chose its cut.", "The remaining notes are on the crystal's structure and ground state.", "r²SCAN can choose the wrong magnetic order, or give one to a crystal that really has none."], "caution": "Some of these results are doubtful; see the notes after them.", "values": {"mean_surface_energy_J_per_m2": null, "ionisation_energy_eV": null, "electron_affinity_eV": null}, "structure": {"cell": {"a": 3.512, "c": 18.345}, "sites": [["Cu", "3a", 0, 0, 0], ["Cr", "3a", 0, 0, 0.1466], ["S", "3a", 0, 0, 0.4007], ["S", "3a", 0, 0, 0.8807]], "relaxed_in": "r²SCAN", "starting_structure": "a measured one from the Crystallography Open Database", "slab": {"atoms": 80, "thickness_A": 16.9, "surface_cell": {"a": 6.08, "b": 12.89, "gamma": 99.1}}}, "ground_state": {"method": "r²SCAN", "program": "dft", "energy_above_hull_meV_per_atom": 10, "magnetic_order": "antiferromagnetic"}, "notes_on_the_results": {"notes": ["As cut, the slab has an electric field inside, from a polar cut or from charge that passes between its sides, and it wasn't relaxed. Another termination of this face needn't have one. Such a field tilts a slab's levels, and makes its energy depend on its thickness. So its figures are unreliable, and none is given as a value.", "The remaining notes are on the crystal's structure and ground state.", "Learned potentials relaxed some other structures of this formula and put them higher, and DFT didn't calculate them, so one may still be lower.", "Without a U, the gap in r²SCAN of a compound with moments on an open d shell can be several times too narrow."], "on_the_method": {"known_error": "None applies, since it gives no value."}}, "run_times": {"this_property": ["The learned potential PET-OMat, first guess at the structure, which DFT may not use (8 atoms): 8 s on 4 vCPUs (AMD EPYC).", "The learned potential PET-OMat, screening and relaxations of candidate slabs, 5 runs (at most 96 atoms): from 38 s (1 face) to 4.8 min (12 faces) on 16 vCPUs, summing to 10 min.", "r²SCAN single point, 26 runs (spin-polarised): from 17 s (8 atoms, 272 k-points) to 9.2 min (80 atoms, 45 k-points, cell with vacuum) on 16 vCPUs (AMD EPYC), summing to 71 min.", "r²SCAN single point, 4 runs (8 atoms, spin-polarised): from 27 s (224 k-points) to 37 s (300 k-points) on 4 vCPUs (AMD EPYC), summing to 2.1 min.", "r²SCAN relaxation in a fixed cell, 8 runs (spin-polarised, cell with vacuum): from 49 s (48 atoms, 8 k-points, 6 steps) to 7.2 min (72 atoms, 22 k-points, 7 steps) on 16 vCPUs (AMD EPYC), summing to 25 min.", "r²SCAN single point with band energies (72 atoms, 15 k-points, bands at 17 k-points, spin-polarised, cell with vacuum): 3.5 min on 16 vCPUs (AMD EPYC).", "r²SCAN single point with band energies, 2 runs (8 atoms, bands at 1 k-point, spin-polarised): 7 s (64 k-points) and 8 s (128 k-points) on 4 vCPUs (AMD EPYC).", "HSE06 single point with band energies (8 atoms, 64 k-points, bands at 4 k-points, spin-polarised): 29 s on 16 vCPUs (AMD EPYC).", "HSE06 single point, 3 runs (spin-polarised, cell with vacuum): from 5.9 min (48 atoms, 6 k-points) to 18 min (48 atoms, 12 k-points) on 16 vCPUs (AMD EPYC), summing to 38 min.", "Together these used 40 vCPU-hours.", "These runs were for 7 cuts of its faces together."]}}